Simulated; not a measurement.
{"formula": "La2YGaN", "space_group": "P4/mmm", "property": "electric field gradients and quadrupole couplings", "method": {"name": "r²SCAN", "program": "dft", "known_error": "In our tests on 74 crystals, 83 quadrupole couplings of various elements lay typically 10% from the measured ones, and within 25% four times in five, though small ones can be far off."}, "notes": ["The gradients are for atoms at rest. Vzz is the tensor's principal value of largest size. A coupling is the size of eQVzz/h, for the isotope's tabulated quadrupole moment Q (Stone, IAEA, INDC(NDS)-0833, 2021)."], "caution": "Some of these results are doubtful; see the notes after them.", "values": {"sites": {"La": {"Vzz_1e21_V_per_m2": -24.6, "asymmetry": 0.09, "isotope": "139La", "quadrupole_coupling_size_MHz": 122, "highest_NQR_line_MHz": 26.2}, "Y": {"Vzz_1e21_V_per_m2": -20.9, "asymmetry": 0.0}, "Ga": {"Vzz_1e21_V_per_m2": -2.56, "asymmetry": 0.0, "Vzz_axis": "along c", "isotope": "69Ga", "quadrupole_coupling_size_MHz": 10.6, "highest_NQR_line_MHz": 5.3}, "N": {"Vzz_1e21_V_per_m2": 0.92, "asymmetry": 0.0, "isotope": "14N", "quadrupole_coupling_size_MHz": 0.457, "highest_NQR_line_MHz": 0.342}}}, "structure": {"cell": {"a": 5.065, "c": 4.783}, "sites": [["La", "2e", 0, 0.5, 0.5], ["Y", "1a", 0, 0, 0], ["Ga", "1c", 0.5, 0.5, 0], ["N", "1b", 0, 0, 0.5]], "relaxed_in": "r²SCAN", "starting_structure": "a calculated one from the Alexandria database"}, "ground_state": {"method": "r²SCAN", "program": "dft", "energy_above_hull_meV_per_atom": 108, "magnetic_order": "none"}, "notes_on_the_results": {"notes": ["By Löwdin's projections, Ga's p orbital along the axis of Vzz holds 0.84 electrons, and the two across it 0.84 each on average. These counts move charge from anions to cations, so they compare only between sites with like neighbours, and to about 0.03 electron. In our tests an imbalance of under 0.2 electron followed the gradient poorly.", "At La, Y and N, a coarser mesh of k-points may change the gradient by up to a quarter, or by 0.04 × 10²¹ V/m² where it is small."]}, "run_times": {"this_property": ["r²SCAN single point with electric field gradients, 2 runs (5 atoms): 15 s (1,458 k-points) and 27 s (3,168 k-points) on 4 vCPUs.", "r²SCAN single point (5 atoms, 686 k-points): 14 s on 4 vCPUs (AMD EPYC).", "Together these used 3.7 vCPU-minutes."]}}